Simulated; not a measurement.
{"formula": "As2Se3", "space_group": "Pnma", "property": "relaxed structure and formation energy", "method": {"name": "r²SCAN+rVV10", "program": "dft", "known_error": "On crystals of molecules or chains in our tests, it missed measured formation enthalpies by 0.07 eV per atom and volumes by 3% on average. Its competing phases and elements may have used one too. Put on one zero, their energies agreed within 0.13 meV per atom in nine of ten, but about one magnetic run in fifty ended in another state."}, "notes": ["The hull is built from a list of measured and predicted phases of these elements, in the same method. Most of those were relaxed by a learned potential and then loosely by DFT, which in a few left the potential's cell as it was.", "A label such as As1 counts that element's sites, in the structure's order.", "The formation energy is relative to grey As and trigonal Se."], "caution": "Some of these results are doubtful; see the notes after them.", "values": {"formation_energy_eV_per_atom": -0.103, "energy_above_hull_meV_per_atom": 34, "cohesive_energy_eV_per_atom": 2.95, "band_gap_eV": 0.9, "gap_is_direct": false, "least_direct_gap_eV": 0.95, "density_g_per_cm3": 5.15, "volume_Å3_per_atom": 24.93, "magnetic_order": "none", "dimensions_of_bonding": 1, "is_polar": false, "nearest_neighbours_Å": {"As–Se": 2.39}, "neighbours": {"As1": "3 Se (1 at 2.43 and 2 at 2.48 Å) [AsSe₃ trigonal pyramid]", "As2": "5 Se (1 at 2.39, 2 at 2.66 and 2 at 2.78 Å) [AsSe₅ square pyramid]", "Se1": "3 As (1 at 2.39 and 2 at 2.78 Å)", "Se2": "3 As (1 at 2.43 and 2 at 2.66 Å)", "Se3": "2 As at 2.48 Å (97° apart)"}, "lowest_mixture_of_other_formulas": [{"formula": "AsSe2", "space_group": "C2", "share_of_atoms": 0.6, "formation_energy_eV_per_atom": -0.099, "structure_is_from": "Alexandria"}, {"formula": "As4Se4", "space_group": "P2_1/c", "share_of_atoms": 0.4, "formation_energy_eV_per_atom": -0.108, "structure_is_from": "the Materials Project"}], "energy_above_that_mixture_meV_per_atom": -1}, "measured": ["Measured on As2Se3 (phase not stated): cohesive energy 2.93 eV per atom (heats of formation).", "Measured on As2Se3 (amorphous): density 4.62 g/cm³ (bulk glass).", "Measured on As2Se3 (amorphous): density 4.56 g/cm³.", "Measured on As2Se3 (amorphous): density 4.6 g/cm³.", "Measured on As2Se3 (P21/c): formation enthalpy -85.9 kJ/mol, or -0.178 eV per atom (at 298 K, by fluorine combustion calorimetry).", "Measured on As2Se3 (P21/c): formation enthalpy -0.178 eV per atom (at 298 K, by fluorine combustion calorimetry).", "Measured on As2Se3 (phase not stated): formation enthalpy -102.6 kJ/mol.", "Measured on As2Se3 (amorphous): optical gap 1.76 eV (Tauc plot).", "Measured on As2Se3 (amorphous): optical gap 1.8 eV (300 K, optical absorption).", "Measured on As2Se3 (phase not stated): smallest direct gap 2.2 eV (single crystal, optical absorption and photoconduction).", "Measured on As2Se3 (P21/c): volume 25.93 Å³/atom (diffraction)."], "structure": {"cell": {"a": 11.735, "b": 3.711, "c": 11.447}, "sites": [["As", "4c", 0.0521, 0.25, 0.1738], ["As", "4c", 0.3696, 0.25, 0.9599], ["Se", "4c", 0.0564, 0.25, 0.6239], ["Se", "4c", 0.2081, 0.25, 0.313], ["Se", "4c", 0.3675, 0.25, 0.5557]], "relaxed_in": "r²SCAN+rVV10", "before_relaxation": {"source": "a calculated one from the Open Quantum Materials Database", "space_group": "Pnma", "cell": {"a": 12.424, "b": 3.771, "c": 11}, "sites": [["As", "4c", 0.0475, 0.25, 0.1671], ["As", "4c", 0.3739, 0.25, 0.9595], ["Se", "4c", 0.0501, 0.25, 0.6347], ["Se", "4c", 0.202, 0.25, 0.3122], ["Se", "4c", 0.3706, 0.25, 0.5451]]}}, "notes_on_the_results": {"notes": ["A learned potential took the relaxation's first steps, and DFT finished it. Its relaxation looked for no distortion of lower symmetry, except any that an order of spins or orbitals brings. A separate calculation of its harmonic phonons, in the same method, gave an imaginary mode. That may mean that the crystal would distort at 0 K. These values are for the structure as given.", "Through its 3 Se, As1 shares corners with 4 As (As–Se–As 97 to 99°). Through its 5 Se, As2 shares edges with 4 As, and corners with 2 As (As–Se–As 99°).", "The strongest bonds, judged by their lengths, form chains, and the shortest contact between those is Se–Se at 3.35 Å.", "The crystal lies 34 meV per atom above another structure of this formula, a measured one (COD 9011471) in space group P2_1/c, whose strongest bonds, judged by their lengths, form layers. That structure has a formation energy of −0.137 eV per atom and 26.1 Å³ per atom, and is listed with 20 atoms in its primitive cell. On its own mesh of k-points, that structure's gap is 1.6 eV in r²SCAN+rVV10.", "No moments survive from a start with parallel spins.", "The band gap is indirect, from a point near k = (0, 0.13, 0.03) to the zone-boundary point k = (0.5, 0, 0.5). The least direct gap lies at a point near k = (0.22, 0, 0.33). Here k is in the reciprocal axes of the conventional cell.", "At its size, the gap in r²SCAN+rVV10 is typically 20 to 40% too narrow, by our tests, and can be under half the real one."]}, "run_times": {"relaxation_and_ground_state": ["The learned potential PET-MAD, first guess at the structure, which DFT may not use (20 atoms): 16 s on 4 vCPUs (Intel Xeon).", "r²SCAN+rVV10 single point (20 atoms, 20 k-points, spin-polarised): 34 s on 4 vCPUs (AMD EPYC).", "r²SCAN+rVV10 relaxation, 3 runs (20 atoms): from 10 s (90 k-points, 2 steps) to 39 s (40 k-points, 11 steps) on 16 vCPUs (AMD EPYC), summing to 62 s.", "r²SCAN+rVV10 single point with band energies, 3 runs (20 atoms, 48 k-points): from 12 s (bands at 43 k-points) to 21 s (bands at 89 k-points) on 16 vCPUs (AMD EPYC), summing to 47 s.", "Together these used 32 vCPU-minutes."]}}